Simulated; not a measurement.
{"formula": "CaCd3F8", "space_group": "Pm-3m", "property": "band gap", "method": {"name": "HSE06, without phonons or spin–orbit coupling, but for the values that name the coupling", "program": "dft"}, "values": {"band_gap_eV": 5.77, "gap_type": "indirect", "valence_top_at": "X", "conduction_bottom_at": "Γ", "least_direct_gap_eV": 5.86, "least_direct_gap_at": "Γ", "band_gap_with_spin_orbit_eV": 5.77}, "structure": {"cell": {"a": 5.402}, "sites": [["Ca", "1a", 0, 0, 0], ["Cd", "3c", 0, 0.5, 0.5], ["F", "8g", 0.2504, 0.2504, 0.2504]], "relaxed_in": "r²SCAN", "starting_structure": "a calculated one from the Alexandria database"}, "ground_state": {"method": "r²SCAN", "program": "dft", "energy_above_hull_meV_per_atom": 2, "band_gap_eV": 4.36, "magnetic_order": "none"}, "notes_on_the_results": {"notes": ["Spin–orbit coupling doesn't change the gap in r²SCAN on this structure, and so is taken not to change HSE06's."], "on_the_method": {"known_error": "In our tests on ten ionic halides to which it gave 4 to 6 eV, HSE06 was 1.1 to 2.6 eV narrower than the measured band gap."}}, "run_times": {"this_property": ["HSE06 single point (12 atoms, 32 k-points): 5 s on 16 vCPUs (AMD EPYC).", "r²SCAN+SOC single point with band energies (12 atoms, 54 k-points, with a search for the band edges over many further k-points): 4 s on 16 vCPUs (AMD EPYC).", "Together these used 2.4 vCPU-minutes.", "Of these, the runs added for a study of the band edges with spin–orbit coupling (methods run: r²SCAN+SOC) used 64 vCPU-seconds.", "A calculation may also rest on runs that weren't added for it."]}}